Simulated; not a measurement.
{"formula": "NiInTiS3", "space_group": "P2_1/m", "property": "electric field gradients and quadrupole couplings", "method": {"name": "r²SCAN", "program": "our DFT code", "known_error": "In our tests on 74 crystals, none a known magnet or with a U, 83 quadrupole couplings lay typically 10% from the measured ones, but small ones can be far off, and in four salts with nearly degenerate d orbitals Fe's Mössbauer splittings were mostly 1.6 to 3 times too large."}, "notes": ["The gradients are for atoms at rest. Vzz is the tensor's principal value of largest size. A coupling is the size of eQVzz/h, for the isotope's tabulated quadrupole moment Q (Stone, IAEA, INDC(NDS)-0833, 2021). A site's number counts its element's sites in the structure's order.", "Spin–orbit coupling is left out, which can move the gradients at and beside In. In our tests it moved some heavy elements' by next to nothing, and Bi's in Bi₂Se₃ by over half.", "The gradient at Ni is less sure than the known error says. In our repeats of gradients over 0.3 × 10²¹ V/m² that passed our other checks, our DFT code's and VASP's sizes differed by over a quarter at 17 of 48 sites of Ni and 12 of 44 of Ir, against 4% of all others.", "The gradients are those of the magnetic state, whose order, uneven filling of the orbitals or slight distortion can give a site a gradient or an asymmetry that the structure's symmetry forbids. Where it makes a site's atoms differ, the largest is given. An NQR line leaves out the hyperfine field of that order, which would split it.", "The remaining notes are on the crystal's structure and ground state.", "Without a U, r²SCAN can turn an insulating sulfide or selenide with moments into a metal, as r²SCAN did GaV₄S₈ in our tests, though most such metals had no gap in HSE06 either."], "caution": "Some of these results are doubtful; see the notes after them.", "structure": {"cell": {"a": 8.193, "b": 3.529, "c": 8.726, "beta": 112.16}, "sites": [["Ni", "2e", 0.0866, 0.25, 0.099], ["In", "2e", 0.2374, 0.25, 0.7374], ["Ti", "2e", 0.6947, 0.25, 0.6665], ["S", "2e", 0.1162, 0.25, 0.3644], ["S", "2e", 0.5313, 0.25, 0.3555], ["S", "2e", 0.7865, 0.25, 0.9608]], "relaxed_in": "r²SCAN", "starting_structure": "a calculated one from the Alexandria database"}, "values": {"sites": {"Ni": {"Vzz_1e21_V_per_m2": -3.8, "asymmetry": 0.79, "isotope": "61Ni", "quadrupole_coupling_size_MHz": 14.9, "highest_NQR_line_MHz": 8.18}, "In": {"Vzz_1e21_V_per_m2": 3.35, "asymmetry": 0.69, "Vzz_axis": "at 79° to its shortest bond (to S)", "isotope": "115In", "quadrupole_coupling_size_MHz": 62.6, "highest_NQR_line_MHz": 10.0}, "Ti": {"Vzz_1e21_V_per_m2": -2.72, "asymmetry": 0.32, "isotope": "49Ti", "quadrupole_coupling_size_MHz": 16.3, "highest_NQR_line_MHz": 3.45}, "S1": {"Vzz_1e21_V_per_m2": 3.86, "asymmetry": 0.44, "isotope": "33S", "quadrupole_coupling_size_MHz": 6.47, "highest_NQR_line_MHz": 3.34}, "S2": {"Vzz_1e21_V_per_m2": 2.9, "asymmetry": 0.95, "isotope": "33S", "quadrupole_coupling_size_MHz": 4.86, "highest_NQR_line_MHz": 2.77}, "S3": {"Vzz_1e21_V_per_m2": -5.02, "asymmetry": 0.91, "isotope": "33S", "quadrupole_coupling_size_MHz": 8.43, "highest_NQR_line_MHz": 4.76}}}, "ground_state": {"method": "r²SCAN", "program": "our DFT code", "energy_above_hull_meV_per_atom": 85, "magnetic_order": "antiferromagnetic", "kind_of_order_is_decided_in_this_method": false}, "notes_on_the_results": {"notes": ["By Löwdin's projections, In's p orbital along the axis of Vzz holds 0.30 electrons, and the two across it 0.37 each on average. These counts move charge from anions to cations, so they compare only between sites with like neighbours, and to about 0.03 electron. In our tests an imbalance of under 0.2 electron followed the gradient poorly.", "At Ni, Ti, S1, S2 and S3, a coarser mesh of k-points may change the gradient by up to a quarter, or by 0.04 × 10²¹ V/m² where it is small.", "Where the asymmetry is near 1, Vzz's sign and axis say little.", "The remaining notes are on the crystal's structure and ground state.", "The magnetic order is undecided, since the lowest states are too close to rank with confidence. DFT often gives a metal weak moments that the real one lacks, so this one's may not be real."]}, "run_times": {"this_property": ["Our DFT code, r²SCAN single point with electric field gradients, 2 runs (24 atoms, spin-polarised): 93 s (210 k-points) and 2.5 min (396 k-points) on 16 vCPUs (AMD EPYC).", "Our DFT code, r²SCAN single point (24 atoms, 200 k-points, spin-polarised): 2.5 min on 16 vCPUs (AMD EPYC).", "Together these used 1.7 vCPU-hours."]}}